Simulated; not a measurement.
{"formula": "TbPtIn", "space_group": "P-62m", "property": "surface energy and work function", "of": {"face": "(1 0 -1 0)", "termination": "Tb, with Pt at 0.49 Å beneath it as cut"}, "method": {"name": "r²SCAN on a slab", "program": "our DFT code", "known_error": "In our r²SCAN tests, work functions were 0.2 eV too low on average and up to 0.7 (37 faces of 16 crystals), and five elements' mean surface energies within 21% of measurement; compounds' are untested."}, "notes": ["The surface stress is rough: in our test on one face of a metal, it went from 0.8 to 1.9 N/m with the mesh and the thickness.", "The cut breaks 13.6 Tb–In (3.20 Å), 13.6 Tb–Pt (3.02 Å) and 6.8 Pt–In (2.87 Å) bonds per nm², for the two new faces together.", "The slab is bare and stoichiometric. A learned potential (PET-OMat) chose its cut and starting positions, from which r²SCAN relaxed it. A reconstruction may have been missed, and no other thickness was tried.", "The values leave out spin–orbit coupling.", "The remaining notes are on the crystal's structure and ground state.", "Tb is calculated as trivalent, with its 4f electrons held in the core, so their moment and levels are left out. Its PAW file is pslibrary's, regenerated with an added f projector that was set by agreement with VASP.", "The ground state's values with spin–orbit coupling are our DFT code's without it, plus the changes that VASP finds in r²SCAN, since our DFT code can't add it with our PAW files that hold 4f electrons in the core."], "caution": "The crystal's structure or ground state is in some doubt; see the notes after the results.", "values": {"surface_energy_J_per_m2": 1.42, "work_function_eV": 3.51, "tensile_surface_stress_averaged_over_directions_N_per_m": 1.0, "outer_atoms_move_out_from_slab_middle_A": {"Tb": -0.26}}, "structure": {"cell": {"a": 7.642, "c": 3.861}, "sites": [["Tb", "3f", 0.4068, 0, 0], ["Pt", "1a", 0, 0, 0], ["Pt", "2d", "1/3", "2/3", 0.5], ["In", "3g", 0.7404, 0, 0.5]], "relaxed_in": "r²SCAN", "starting_structure": "a calculated one from the Materials Project", "slab": {"atoms": 18, "thickness_A": 13.2, "surface_cell": {"a": 3.86, "b": 7.64, "gamma": 90.0}}}, "ground_state": {"method": "r²SCAN", "program": "our DFT code", "energy_above_hull_meV_per_atom": 0, "magnetic_order_without_4f_moments": "none"}, "notes_on_the_results": {"notes": ["The remaining notes are on the crystal's structure and ground state.", "Learned potentials relaxed some other structures of this formula and put them higher, and DFT didn't calculate them, so one may still be lower."]}, "run_times": {"this_property": ["The learned potential PET-OMat, first guess at the structure, which DFT may not use (9 atoms): 7 s on 4 vCPUs (AMD EPYC).", "The learned potential PET-OMat, screening and relaxations of candidate slabs, 3 runs (at most 112 atoms): from 29 s (1 face) to 2.8 min (11 faces) on 16 vCPUs, summing to 4.2 min.", "Our DFT code, r²SCAN relaxation in a fixed cell, 3 runs (cell with vacuum): from 23 s (27 atoms, 25 k-points, 4 steps) to 1.7 min (36 atoms, 25 k-points, 5 steps) on 16 vCPUs (AMD EPYC), summing to 2.6 min.", "Our DFT code, r²SCAN single point, 3 runs (cell with vacuum): from 34 s (18 atoms, 112 k-points) to 70 s (36 atoms, 49 k-points) on 16 vCPUs (AMD EPYC), summing to 2.4 min.", "Our DFT code, r²SCAN single point, 3 runs (9 atoms): from 35 s (1,088 k-points) to 2.2 min (1,176 k-points) on 4 vCPUs (AMD EPYC), summing to 4.4 min.", "Together these used 2.7 vCPU-hours.", "These runs were for 3 cuts of its faces together."]}}